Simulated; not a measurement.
{"formula": "SrLaMnFeO6", "space_group": "Cm", "property": "relaxed structure and formation energy", "method": {"name": "r²SCAN+U (U = 1.7 eV on Mn and 2.5 eV on Fe)", "program": "dft", "known_error": "On oxides and halides with a U in our tests, it missed measured formation enthalpies by 0.03 eV per atom and volumes by 1% on average. Its competing phases and elements may have used any of our builds. Put on one zero, their energies agreed within 0.13 meV per atom in nine of ten, but about one magnetic run in fifty ended in another state."}, "notes": ["A learned potential took the relaxation's first steps, and DFT finished it. No distortion of lower symmetry was looked for, except any that an order of spins or orbitals brings, so the crystal may be unstable against one.", "The hull is built from a list of measured and predicted phases of these elements, in the same method. Most of those were relaxed by a learned potential and then loosely by DFT, which in a few left the potential's cell as it was.", "The energies of the metals with a U, and of O₂, F₂ and Cl₂, each have a shift that is fitted to measured formation enthalpies.", "A label such as O1 counts that element's sites, in the structure's order.", "The formation energy is relative to fcc Sr (ferromagnetic in r²SCAN, unlike the real metal; the moments lower that metal by about 8 meV per Sr atom), double hcp La, Mn's fitted energy, Fe's fitted energy and O₂'s fitted energy.", "In our tests on oxides, the gap in r²SCAN with a U missed measured ones by 0.5 eV on average, and was about as often too wide as too narrow.", "r²SCAN+U can choose the wrong magnetic order, or give one to a crystal that really has none."], "values": {"formation_energy_eV_per_atom": -2.717, "energy_above_hull_meV_per_atom": 0, "band_gap_eV": 1.62, "gap_is_direct": false, "least_direct_gap_eV": 2.27, "density_g_per_cm3": 6.21, "volume_Å3_per_atom": 11.59, "magnetic_order": "ferromagnetic", "kind_of_order_is_decided_in_this_method": true, "net_moment_μB_per_formula_unit": 8.0, "dimensions_of_bonding": 3, "is_polar": true, "nearest_neighbours_Å": {"Mn–O": 1.9, "Fe–O": 1.98, "La–O": 2.46, "Sr–O": 2.51}, "neighbours": {"Sr": "12 O at 2.51 to 2.99 Å [SrO₁₂ cuboctahedron]", "La": "12 O at 2.46 to 3.04 Å [LaO₁₂ cuboctahedron]", "Mn": "6 O (1 at 1.90, 4 at 1.91 and 1 at 1.92 Å) [MnO₆ octahedron]", "Fe": "6 O (1 at 1.98 and 5 at 1.99 Å) [FeO₆ octahedron]", "O1, O3 and O4": "1 Mn at 1.91 to 1.92 Å, 1 Fe at 1.99 Å (Mn–O–Fe 162 to 168°), 2 La (1 at 2.46 to 2.56 and 1 at 2.91 to 3.04 Å) and 2 Sr at 2.61 to 2.87 Å", "O2": "1 Mn at 1.90 Å, 1 Fe at 1.98 Å (Mn–O–Fe 166°), 2 Sr at 2.51 and 2.99 Å and 2 La at 2.74 Å"}, "shortest_distances_of_other_pairs_Å": {"La–Mn": 3.34, "Sr–Mn": 3.34, "La–Fe": 3.34, "Sr–Fe": 3.34, "Sr–La": 3.85, "Mn–Fe": 3.85}, "lowest_mixture_of_other_formulas": [{"formula": "LaFeO3", "space_group": "Pnma", "share_of_atoms": 0.5, "formation_energy_eV_per_atom": -2.848, "structure_is_from": "the Materials Project"}, {"formula": "SrMnO3", "space_group": "C222_1", "share_of_atoms": 0.5, "formation_energy_eV_per_atom": -2.551, "structure_is_from": "the Materials Project"}], "energy_above_that_mixture_meV_per_atom": -18}, "structure": {"cell": {"a": 9.467, "b": 5.462, "c": 5.504, "beta": 125.46}, "sites": [["Sr", "2a", 0, 0, 0], ["La", "2a", 0.4995, 0, 0.4949], ["Mn", "2a", 0.75, 0, 0.2492], ["Fe", "2a", 0.2496, 0, 0.7485], ["O", "2a", 0.5048, 0, 0.9472], ["O", "2a", 0.9948, 0, 0.5382], ["O", "4b", 0.2233, 0.2583, 0.4708], ["O", "4b", 0.2763, 0.2508, 0.0348]], "relaxed_in": "r²SCAN+U (U = 1.7 eV on Mn and 2.5 eV on Fe)", "before_relaxation": {"source": "a calculated one from the Materials Project", "space_group": "Pc", "cell": {"a": 5.55, "b": 5.534, "c": 9.564, "beta": 125.43}, "sites": [["Sr", "2a", 0, 0.2336, 0], ["La", "2a", 0.4933, 0.2744, 0.5], ["Mn", "2a", 0.7485, 0.2492, 0.2501], ["Fe", "2a", 0.2484, 0.2473, 0.7503], ["O", "2a", 0.003, 0.485, 0.7781], ["O", "2a", 0.0534, 0.0328, 0.2819], ["O", "2a", 0.4571, 0.4769, 0.2228], ["O", "2a", 0.5003, 0.0243, 0.7185], ["O", "2a", 0.5545, 0.2615, 0.0066], ["O", "2a", 0.9269, 0.2451, 0.494]]}}, "notes_on_the_results": {"notes": ["The crystal's relaxation began in space group Pc with 20 atoms in the primitive cell, and ended within 0.03 Å of the higher symmetry of space group Cm.", "Through its 12 O, Sr shares faces with 6 La, 4 Mn and 4 Fe, and corners with 12 Sr. Through its 12 O, La shares faces with 6 Sr, 4 Mn and 4 Fe, and corners with 12 La. Through its 6 O, Mn shares faces with 4 Sr and 4 La, and corners with 6 Fe. Through its 6 O, Fe shares faces with 4 Sr and 4 La, and corners with 6 Mn.", "Another structure of this formula, one from the Materials Project in space group Pc, is level with the crystal, and has nearly the same volume.", "Occupations of the d shells' natural orbitals, out of 1 for each spin, with U = 2.5 eV on Fe and 1.7 eV on Mn: Mn, majority 0.99 × 3, 0.53 × 2 and minority 0.28 × 2, 0.13 × 3; Fe, majority 1.00 × 3, 0.97 × 2 and minority 0.25 × 2, 0.12 × 3.", "The band gap is indirect, from the zone-boundary point k = (1, 0, −0.5) to the zone-boundary point k = (1, 0, 0). Both edges of the gap belong to the majority spin. The least direct gap within one spin lies at a point near k = (0.33, 0, 0). Here k is in the reciprocal axes of the conventional cell."]}, "run_times": {"relaxation_and_ground_state": ["The learned potential PET-OMat, first guess at the structure, which DFT may not use (20 atoms): 13 s on 4 vCPUs (AMD EPYC).", "r²SCAN+U single point, 8 runs (20 atoms): from 20 s (36 k-points, light settings) to 37 s (36 k-points, spin-polarised) on 4 vCPUs (AMD EPYC), summing to 4.2 min.", "r²SCAN+U single point, 18 runs (spin-polarised): from 12 s (20 atoms, 36 k-points, light settings) to 1.8 min (40 atoms, 96 k-points) on 16 vCPUs, summing to 9.0 min.", "r²SCAN+U relaxation, 10 runs (spin-polarised): from 23 s (20 atoms, 36 k-points, 5 steps) to 5.4 min (40 atoms, 24 k-points, 10 steps) on 16 vCPUs, summing to 12 min.", "r²SCAN+U single point with band energies, 2 runs (10 atoms, 7×7×7 k-mesh, spin-polarised): 22 s (bands at 88 k-points) and 28 s (bands at 144 k-points) on 16 vCPUs (AMD EPYC).", "Together these used 6.1 vCPU-hours."]}}